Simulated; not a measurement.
{"film": "amorphous In–Ga oxide (In:Ga = 2:1)", "defect": "none", "method": "Plane-wave PAW DFT in VASP 6.6.1, with the potentials In_d, Ga_d_GW, Zn, O and H, at 450 eV, in a periodic amorphous cell of about 72 metal atoms, made self-consistent at the one k-point (¼, ¼, ¼). Each run begins with a rough one in PBEsol, which in a charged cell gives a BRMIX warning, as it starts from neutral atoms. Every run is a single point at a structure that r²SCAN relaxed in our DFT code, in a cell that a learned potential had quenched. The O K edge is the absorption of X-rays by one O's 1s electron, in the dipole approximation, as the mean of three polarisations. The cell is made self-consistent, without spin, with a whole 1s electron or half of one taken from that O and from the cell, in the meta-GGA r²SCAN or LAK. With that density held, the empty levels are found at four special k-points. A line's energy is its level, plus the cost in total energy of the whole hole in the same functional, plus one constant for each method, which puts crystalline ZnO's highest peak at 537.6 eV, the median of seven published spectra, which span 1.1 eV. Lines are Gaussians, 1 eV wide at half height, and there are no vibrations or excitations of a second electron. Everything is for 528 to 548 eV. The edge is where the cross-section first reaches 0.25 Mb, the mean energy is weighted by it, and a peak is a maximum that stands out by 3% of the highest. An initial-state shift is the depth of r²SCAN's 1s level with no hole, less the mean in the perfect cell. The O were drawn at random. In, Ga and Zn count as bonded to O within 2.65, 2.35 and 2.5 Å, and to H within 2.45, 2.2 and 2.25, and H to O within 1.3.", "film's_making": "The film is modelled by 8 cubic, periodic and stoichiometric cells of 180 atoms, with no surface and no hydrogen of their own. A learned potential cooled each from a melt, at 10 K/ps from 1,900 to 700 K, at no pressure. r²SCAN relaxed the cells to zero pressure, though a cube keeps a shear stress of about 1 GPa, and aged them: it put a vacancy (neutral, and +2) or a proton at each O, or a hydride beside each metal atom, relaxed, undid that and relaxed again, and kept any form that was over 0.04 eV lower with no O–O or metal–metal bond. A wider search can still find lower ones. A sputtered or ALD film isn't made so, and its structure may differ.", "known_errors": "At three sites in r²SCAN with a whole hole, a 3×3×3 mesh in place of the four k-points changed the cross-section by 1% on average, and moved the edge and peaks by at most 0.1 eV, though a faint peak can come or go. No larger cell was tried, and no second code has repeated a spectrum.", "lab_check": "Six measured peaks of crystalline β-Ga₂O₃, In₂O₃ and Mg(OH)₂ were compared with our nearest ones. On the scale that we had fixed beforehand, from the highest peaks of ZnO and MgO, r²SCAN's with a whole hole were 1.0 eV off on average, or 30% of the peaks' spacing, which misses our bar of 15%. That matched different peaks of MgO, so after seeing the spectra we set the scale here on ZnO alone. On it the miss is 0.5 eV (15%) with a whole hole in either functional, which is no fresh test. Half a hole does as well on the oxides, but gives no separate first peak in the hydroxide. The heights weren't checked, and we found no measured spectrum of a film like these or of a defect.", "series": "O K edges: perfect cells of amorphous In–Ga oxide (In:Ga = 2:1)", "cell": {"name": "cell 8", "atoms": "In48 Ga24 O108", "side_Å": 13.11, "film's_density_g/cm³": 6.44}, "atoms": [{"O": "atom 155", "neighbours_(and_how_many_O_each_metal_has)": "Ga at 1.84 Å (4 O), In at 2.10 Å (5 O), In at 2.11 Å (5 O)", "initial-state_shift_in_r²SCAN_eV": -0.04, "cross-section_in_Mb_at_every_0.5_eV_from_528_eV": {"r²SCAN, whole hole": "0.00 0.00 0.00 0.00 0.00 0.01 0.04 0.09 0.20 0.41 0.69 0.94 1.01 0.92 0.88 0.93 0.91 0.83 0.83 0.82 0.72 0.68 0.65 0.61 0.52 0.41 0.35 0.34 0.34 0.34 0.36 0.36 0.33 0.32 0.33 0.32 0.31 0.32 0.35 0.37 0.35"}, "peaks_in_eV_(and_Mb)": {"r²SCAN, whole hole": "533.9 (1.01), 535.6 (0.93)", "r²SCAN, half a hole": "536.8 (1.11)", "LAK, whole hole": "533.9 (0.98), 535.3 (0.97), 543.2 (0.36)"}, "edge_eV": {"r²SCAN, whole hole": 532.14, "r²SCAN, half a hole": 532.1, "LAK, whole hole": 532.12}, "mean_energy_eV": {"r²SCAN, whole hole": 538.37, "r²SCAN, half a hole": 538.66, "LAK, whole hole": 538.36}}, {"O": "atom 92", "neighbours_(and_how_many_O_each_metal_has)": "Ga at 1.89 Å (4 O), Ga at 1.95 Å (5 O), In at 2.11 Å (6 O)", "initial-state_shift_in_r²SCAN_eV": 0.27, "cross-section_in_Mb_at_every_0.5_eV_from_528_eV": {"r²SCAN, whole hole": "0.00 0.00 0.00 0.00 0.00 0.00 0.01 0.03 0.09 0.17 0.29 0.48 0.78 1.10 1.22 1.21 1.16 1.02 0.96 0.94 0.86 0.86 0.84 0.68 0.54 0.44 0.37 0.32 0.29 0.27 0.26 0.25 0.26 0.27 0.29 0.33 0.37 0.38 0.34 0.31 0.30"}, "peaks_in_eV_(and_Mb)": {"r²SCAN, whole hole": "535.1 (1.23), 546.3 (0.38)", "r²SCAN, half a hole": "538.4 (1.30), 546.0 (0.44)", "LAK, whole hole": "535.1 (1.21), 546.4 (0.37)"}, "edge_eV": {"r²SCAN, whole hole": 532.86, "r²SCAN, half a hole": 532.91, "LAK, whole hole": 532.87}, "mean_energy_eV": {"r²SCAN, whole hole": 538.5, "r²SCAN, half a hole": 538.86, "LAK, whole hole": 538.51}}, {"O": "atom 89", "neighbours_(and_how_many_O_each_metal_has)": "Ga at 1.98 Å (5 O), In at 2.14 Å (5 O), In at 2.18 Å (6 O), In at 2.27 Å (6 O)", "initial-state_shift_in_r²SCAN_eV": -0.05, "cross-section_in_Mb_at_every_0.5_eV_from_528_eV": {"r²SCAN, whole hole": "0.00 0.00 0.00 0.00 0.00 0.02 0.06 0.15 0.31 0.61 0.98 1.11 0.97 0.72 0.54 0.55 0.66 0.71 0.71 0.75 0.69 0.58 0.55 0.60 0.65 0.66 0.60 0.52 0.50 0.44 0.38 0.35 0.35 0.35 0.34 0.36 0.38 0.38 0.37 0.37 0.36"}, "peaks_in_eV_(and_Mb)": {"r²SCAN, whole hole": "533.4 (1.11), 537.5 (0.75), 540.3 (0.67)", "r²SCAN, half a hole": "533.4 (1.11), 537.3 (0.93), 540.2 (0.83), 546.8 (0.44)", "LAK, whole hole": "533.4 (1.09), 537.5 (0.71), 540.3 (0.63)"}, "edge_eV": {"r²SCAN, whole hole": 531.83, "r²SCAN, half a hole": 531.75, "LAK, whole hole": 531.81}, "mean_energy_eV": {"r²SCAN, whole hole": 538.6, "r²SCAN, half a hole": 538.76, "LAK, whole hole": 538.58}}, {"O": "atom 171", "neighbours_(and_how_many_O_each_metal_has)": "Ga at 1.89 Å (4 O), In at 2.25 Å (6 O), In at 2.26 Å (6 O), In at 2.36 Å (6 O)", "initial-state_shift_in_r²SCAN_eV": 0.12, "cross-section_in_Mb_at_every_0.5_eV_from_528_eV": {"r²SCAN, whole hole": "0.00 0.00 0.00 0.00 0.00 0.01 0.03 0.08 0.18 0.35 0.66 1.05 1.19 1.05 0.88 0.77 0.79 0.91 0.88 0.88 0.98 0.97 0.83 0.67 0.52 0.42 0.38 0.33 0.28 0.21 0.17 0.15 0.15 0.17 0.19 0.22 0.23 0.23 0.24 0.30 0.33"}, "peaks_in_eV_(and_Mb)": {"r²SCAN, whole hole": "533.9 (1.19), 536.6 (0.92), 538.2 (1.00)", "r²SCAN, half a hole": "534.4 (1.06), 538.2 (1.34)", "LAK, whole hole": "534.0 (1.18), 536.5 (0.89), 538.1 (0.93)"}, "edge_eV": {"r²SCAN, whole hole": 532.24, "r²SCAN, half a hole": 532.16, "LAK, whole hole": 532.24}, "mean_energy_eV": {"r²SCAN, whole hole": 537.83, "r²SCAN, half a hole": 538.13, "LAK, whole hole": 537.81}}, {"O": "atom 177", "neighbours_(and_how_many_O_each_metal_has)": "Ga at 1.86 Å (4 O), Ga at 1.89 Å (6 O), In at 2.17 Å (6 O)", "initial-state_shift_in_r²SCAN_eV": 0.06, "cross-section_in_Mb_at_every_0.5_eV_from_528_eV": {"r²SCAN, whole hole": "0.00 0.00 0.00 0.00 0.00 0.00 0.01 0.04 0.11 0.23 0.40 0.64 0.91 1.16 1.19 1.00 0.85 0.77 0.72 0.68 0.67 0.76 0.82 0.80 0.70 0.61 0.57 0.56 0.55 0.52 0.44 0.39 0.35 0.33 0.31 0.28 0.26 0.25 0.25 0.26 0.28"}, "peaks_in_eV_(and_Mb)": {"r²SCAN, whole hole": "534.8 (1.21), 539.1 (0.82)", "r²SCAN, half a hole": "535.1 (1.12), 539.0 (0.99)", "LAK, whole hole": "534.9 (1.19), 539.2 (0.79)"}, "edge_eV": {"r²SCAN, whole hole": 532.57, "r²SCAN, half a hole": 532.64, "LAK, whole hole": 532.56}, "mean_energy_eV": {"r²SCAN, whole hole": 538.64, "r²SCAN, half a hole": 539.08, "LAK, whole hole": 538.65}}, {"O": "atom 159", "neighbours_(and_how_many_O_each_metal_has)": "In at 2.08 Å (5 O), In at 2.13 Å (6 O), In at 2.27 Å (6 O), In at 2.47 Å (7 O)", "initial-state_shift_in_r²SCAN_eV": 0.13, "cross-section_in_Mb_at_every_0.5_eV_from_528_eV": {"r²SCAN, whole hole": "0.00 0.00 0.00 0.00 0.01 0.03 0.10 0.27 0.54 0.83 1.04 1.08 0.85 0.57 0.51 0.57 0.65 0.72 0.73 0.69 0.67 0.66 0.66 0.62 0.56 0.54 0.50 0.40 0.32 0.28 0.31 0.34 0.33 0.31 0.32 0.33 0.35 0.36 0.37 0.38 0.34"}, "peaks_in_eV_(and_Mb)": {"r²SCAN, whole hole": "533.3 (1.09), 536.8 (0.74), 547.3 (0.38)", "r²SCAN, half a hole": "533.4 (1.20), 536.4 (0.86), 538.7 (0.84), 543.1 (0.41), 546.9 (0.43)", "LAK, whole hole": "533.3 (1.06), 536.9 (0.69), 543.6 (0.34), 547.2 (0.37)"}, "edge_eV": {"r²SCAN, whole hole": 531.46, "r²SCAN, half a hole": 531.22, "LAK, whole hole": 531.43}, "mean_energy_eV": {"r²SCAN, whole hole": 538.23, "r²SCAN, half a hole": 538.28, "LAK, whole hole": 538.22}}, {"O": "atom 76", "neighbours_(and_how_many_O_each_metal_has)": "Ga at 1.86 Å (4 O), In at 2.10 Å (5 O), In at 2.14 Å (6 O)", "initial-state_shift_in_r²SCAN_eV": -0.16, "cross-section_in_Mb_at_every_0.5_eV_from_528_eV": {"r²SCAN, whole hole": "0.00 0.00 0.00 0.00 0.00 0.01 0.05 0.13 0.26 0.44 0.66 0.93 1.14 1.04 0.77 0.73 0.70 0.66 0.66 0.68 0.75 0.79 0.75 0.70 0.63 0.54 0.51 0.50 0.44 0.41 0.36 0.29 0.25 0.25 0.26 0.28 0.32 0.32 0.30 0.29 0.31"}, "peaks_in_eV_(and_Mb)": {"r²SCAN, whole hole": "534.1 (1.16), 538.4 (0.79), 546.3 (0.33)", "r²SCAN, half a hole": "534.2 (1.05), 539.1 (0.96), 545.9 (0.38)", "LAK, whole hole": "534.1 (1.14), 538.4 (0.75)"}, "edge_eV": {"r²SCAN, whole hole": 531.96, "r²SCAN, half a hole": 531.91, "LAK, whole hole": 531.93}, "mean_energy_eV": {"r²SCAN, whole hole": 538.34, "r²SCAN, half a hole": 538.63, "LAK, whole hole": 538.31}}, {"O": "atom 114", "neighbours_(and_how_many_O_each_metal_has)": "Ga at 1.90 Å (5 O), Ga at 2.01 Å (5 O), In at 2.10 Å (6 O), In at 2.33 Å (6 O)", "initial-state_shift_in_r²SCAN_eV": 0.37, "cross-section_in_Mb_at_every_0.5_eV_from_528_eV": {"r²SCAN, whole hole": "0.00 0.00 0.00 0.00 0.00 0.00 0.01 0.04 0.11 0.25 0.49 0.82 1.09 1.29 1.24 0.88 0.68 0.70 0.63 0.51 0.46 0.46 0.54 0.64 0.71 0.79 0.82 0.80 0.68 0.52 0.41 0.35 0.30 0.28 0.28 0.26 0.26 0.30 0.36 0.39 0.36"}, "peaks_in_eV_(and_Mb)": {"r²SCAN, whole hole": "534.7 (1.31), 541.1 (0.83)", "r²SCAN, half a hole": "534.8 (1.28), 541.6 (1.01), 547.1 (0.42)", "LAK, whole hole": "534.6 (1.28), 541.1 (0.77)"}, "edge_eV": {"r²SCAN, whole hole": 532.51, "r²SCAN, half a hole": 532.45, "LAK, whole hole": 532.48}, "mean_energy_eV": {"r²SCAN, whole hole": 538.75, "r²SCAN, half a hole": 539.02, "LAK, whole hole": 538.73}}], "mean_spectrum_of_those_atoms": {"cross-section_in_Mb_at_every_0.5_eV_from_528_eV": {"r²SCAN, whole hole": "0.00 0.00 0.00 0.00 0.00 0.01 0.04 0.10 0.23 0.41 0.65 0.88 0.99 0.98 0.90 0.83 0.80 0.79 0.77 0.74 0.73 0.72 0.71 0.66 0.61 0.55 0.51 0.47 0.42 0.37 0.33 0.31 0.29 0.29 0.29 0.30 0.31 0.32 0.32 0.33 0.33", "r²SCAN, half a hole": "0.00 0.00 0.00 0.00 0.01 0.03 0.08 0.15 0.25 0.40 0.61 0.79 0.89 0.92 0.92 0.93 0.95 0.94 0.92 0.89 0.91 0.94 0.92 0.86 0.78 0.72 0.67 0.62 0.56 0.49 0.43 0.38 0.36 0.35 0.34 0.36 0.36 0.36 0.37 0.37 0.35", "LAK, whole hole": "0.00 0.00 0.00 0.00 0.00 0.01 0.04 0.11 0.23 0.41 0.64 0.86 0.97 0.97 0.91 0.83 0.79 0.76 0.73 0.71 0.69 0.68 0.67 0.64 0.59 0.53 0.49 0.46 0.42 0.37 0.33 0.31 0.29 0.28 0.28 0.29 0.31 0.31 0.32 0.33 0.32"}, "peaks_in_eV_(and_Mb)": {"r²SCAN, whole hole": "534.2 (1.00)", "r²SCAN, half a hole": "536.2 (0.95), 538.6 (0.94)", "LAK, whole hole": "534.2 (0.98)"}, "edge_eV": {"r²SCAN, whole hole": 532.08, "r²SCAN, half a hole": 531.99, "LAK, whole hole": 532.06}, "mean_energy_eV": {"r²SCAN, whole hole": 538.41, "r²SCAN, half a hole": 538.68, "LAK, whole hole": 538.4}}, "run_times": ["r²SCAN ground state, with core levels and field gradients, in VASP (180 atoms): 670 s on 16 vCPUs (Intel Xeon).", "r²SCAN single point with a core hole, and its absorption at that density, in VASP, 8 runs (180 atoms): 2,395 to 3,135 s each on 16 vCPUs (AMD EPYC, Intel Xeon).", "r²SCAN single point with half a core hole, and its absorption at that density, in VASP, 8 runs (180 atoms): 1,828 to 5,911 s each on 16 vCPUs (AMD EPYC, Intel Xeon).", "LAK single point with a core hole, and its absorption at that density, in VASP, 8 runs (180 atoms): 2,583 to 4,263 s each on 16 vCPUs (AMD EPYC).", "LAK ground state, with core levels and field gradients, in VASP (180 atoms): 780 s on 16 vCPUs (Intel Xeon)."]}